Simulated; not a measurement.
{"formula": "BaIr2Al5", "space_group": "Immm", "property": "orbital make-up of the electronic states", "method": {"name": "r²SCAN, with Löwdin's projections of the states", "program": "our DFT code", "known_error": "In our tests on 61 crystals, our DFT code and VASP agreed within 0.05 eV on a centre and 1 point on a share nine times in ten, but another choice of orbitals often changes a share by 10 to 60% of itself, and typically moves a centre by 0.1 eV, or by 0.3 for an early metal's d and 0.7 for a metal's p."}, "notes": ["Our DFT code projects the states on free atoms' orbitals, made orthogonal by Löwdin's method, and our own script averages over energy, so counts and shares are approximate.", "A shell's centre is the mean energy of the middle 80% of its filled states, over all its element's atoms, and its marks are the means around their 10% and 90% points. Its count includes its share of the bonds, so a formally empty shell has one too.", "Energies are from the Fermi level, and states are counted down to −12 eV, or −17 for Ba 5p and Al 3p. A shell may have gaps between its marks, so its centre is a mean and needn't be a level. Weight in a distant band can pull a mark far out, and the centre too.", "Densities of states are of both spins, and are converged to about 5%, except beside narrow peaks and in dips. Those at the Fermi level are averaged over about 0.1 eV, so beside a steep edge they take in its tail.", "The rest of the states lies in shells that aren't named, such as most elements' outer s, or in no orbital, as between the atoms. Most metals' empty p shells aren't projected on, so their neighbours' counts and shares take in part of that weight.", "The empty d shell of Ba is projected on for the shares, and not for the counts.", "The d shell of Ba is wide enough to take in part of the neighbours' states, so its weight at the Fermi level can be too high.", "These states are calculated without spin–orbit coupling, which would split Ba 5p and Ir 5d."], "values": {"filled_shells": {"Ba 5p": {"electrons_per_atom": 6.0, "centre_eV": -13.49, "lower_mark_eV": -13.6, "upper_mark_eV": -12.8}, "Ir 5d": {"electrons_per_atom": 8.3, "centre_eV": -3.27, "lower_mark_eV": -5.0, "upper_mark_eV": -1.5}, "Al 3p": {"electrons_per_atom": 2.2, "centre_eV": -3.27, "lower_mark_eV": -7.3, "upper_mark_eV": -0.5}}, "states_at_the_fermi_level_per_eV_per_atom": 0.39, "mean_states_per_eV_per_atom_in_ranges_from_the_fermi_level": {"−1.5 to 0 eV": 0.48, "−0.3 to 0 eV": 0.49, "0 to 0.3 eV": 0.36, "0 to 1.5 eV": 0.31}, "shares_at_the_fermi_level_percent": {"Al 3p": 48, "Ir 5d": 24, "Ba 5d": 16, "the rest": 12}, "states_at_the_fermi_level_per_eV_per_atom_of_its_element": {"Ba 5d": 0.51, "Ir 5d": 0.37, "Al 3p": 0.3}}, "structure": {"cell": {"a": 4.247, "b": 7.249, "c": 10.876}, "sites": [["Ba", "2a", 0, 0, 0], ["Ir", "4j", 0.5, 0, 0.2851], ["Al", "2d", 0.5, 0, 0.5], ["Al", "8l", 0, 0.1871, 0.3147]], "relaxed_in": "r²SCAN", "starting_structure": "a calculated one from the Alexandria database"}, "ground_state": {"method": "r²SCAN", "program": "our DFT code", "energy_above_hull_meV_per_atom": 0, "magnetic_order": "none"}, "notes_on_the_results": {"notes": ["Within 1.5 eV of the Fermi level the density of states, per eV and atom and averaged over about 0.1 eV, is highest (0.57) at −0.85 eV. Within 1.5 eV of the Fermi level it is lowest (0.26) at the upper end of that range."]}, "run_times": {"this_property": ["Our DFT code, r²SCAN single point with density of states, 2 runs (8 atoms, 10×10×10 k-mesh, 18×18×18 k-mesh for the density of states): 33 to 37 s each on 16 vCPUs (AMD EPYC).", "Of these, the runs added for the analysis of the shells (methods run: r²SCAN) used 9.9 vCPU-minutes.", "Of these, the runs added for the analysis of the Fermi level (methods run: r²SCAN) used 8.8 vCPU-minutes.", "A calculation may also rest on runs that weren't added for it."]}}